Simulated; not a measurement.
{"material": "amorphous Hf₀.₅Ti₀.₅O₁.₄₅N₀.₃₆ on Si", "family": "amorphous insulators on silicon, germanium and other cubic channels", "design": {"channel": "Si", "host": "Hf", "guest": "Ti", "share": 0.5, "nitrogen": 0.2}, "what": "one periodic stack of amorphous Hf₀.₅Ti₀.₅O₁.₄₅N₀.₃₆ and Si(001), with two interfaces", "formula": "Hf21Ti21N18O73Si88", "method": "A stack is periodic, with two abrupt interfaces on Si(001), and has no native oxide, interlayer, hydrogen or fixed charge. The insulator has just enough extra anions to take the electrons of the faces' cut bonds. The insulator was melted and quenched between the faces by the learned potential PET-MAD, with every mass set to 25 u, under restraints that keep the channel whole, its back bonds free of anions, the anions apart and the film unpolarised. Then r²SCAN relaxed it for up to about eight steps at one k-point, with the channel's inner planes held, and lined up the two sides by the potentials at their atoms. The insulator's edges are medians over 6 cells of the glass alone, which PET-MAD quenched and r²SCAN relaxed. They are from PBE0 with 1/ε∞ of exact exchange, in one snapshot of PET-MAD's zero-point and 300 K vibrations. The channel's edges are HSE06's at r²SCAN's lattice, with the valence edge raised as spin–orbit coupling raises r²SCAN's. The code is our DFT code, but for the channel's lattice and spin–orbit shift and the glass's ε∞, which are VASP's.", "check_against_measurements": {"summary": "This method failed its check, against internal photoemission from one group on 12 channels and photoemission from seven groups on silicon. Between channels, a change in the insulator's conduction edge over the channel's valence edge was 0.68 eV off (root mean square), where 0.5 was allowed and predicting no change gives 0.70. A change of insulator was 0.69 eV off for electrons, against 0.64, and 0.87 for holes, against 0.92. Without silica, both were about twice as far off as predicting no change. Against internal photoemission, the conduction edges of insulators other than silica lay 0.5 eV too low on silicon, on average, and 0.5 eV too high on germanium. Barriers for holes were 0.7 eV too high on average, and Al₂O₃'s and HfO₂'s on silicon 0.9 to 2.3 eV too high. Nine of the alloy channels weren't compared, SiGe among them. The channel's gap, which the barrier for electrons subtracts, is unchecked, as are the density, the permittivity and the bonds.", "properties": {}}, "caveats": ["The potential feels no long-range field, and it sets where the ions near the interface end up, and so the interface's dipole. Melting eight pairs again in r²SCAN moved their mean barriers by up to 0.7 eV, and the standard errors leave that out.", "A stack has a gap if r²SCAN gives it over 0.3 eV at its one k-point. The others are averaged in, and the mean is unsound if they are the majority.", "By our own rule, a cell is partly crystallised if its cations' strongest Bragg peak is over half a perfect crystal's. Glassy ones have 0.15 to 0.4 of it, and some lie between.", "The hybrid's gaps of these glasses can miss those of real films by about 2 eV either way. Silica's is 9.9 eV against a measured 8.9 (Afanas'ev and Stesmans, 2000)."], "against_photoemission": "This very pair wasn't compared. In the check's Al₂Hf₂O₇ on Si, the insulator's conduction edge over the channel's valence edge is 0.76 eV below one group's measured value, and the barrier for holes is 1.77 eV above one group's measured value. In the check's HfO₂ on Si, the insulator's conduction edge over the channel's valence edge is 0.65 eV below the median of 3 series of measurements (whose values span 0.1 eV), and the barrier for holes is 1.12 eV above the median of 6 series of measurements (whose values span 0.6 eV). In the check's Hf₀.₇Si₀.₃O₂ on Si, the insulator's conduction edge over the channel's valence edge is 0.37 eV below the median of 2 series of measurements (whose values span 0.5 eV), and the barrier for holes is 1.20 eV above the median of 2 series of measurements (whose values span 0.6 eV). In the check's Hf₀.₉Si₀.₁O₂ on Si, the insulator's conduction edge over the channel's valence edge is 0.25 eV below one group's measured value, and the barrier for holes is 0.63 eV above one group's measured value. In the check's TiO₂ on Si, the barrier for holes is 1.13 eV above one group's measured value. Nitrogen moves the valence edge, and this design may miss by another amount.", "this_stack": {"electron_barrier_ev": null, "hole_barrier_ev": null, "r2scan_gap_at_one_k_point_ev": 0.098}, "mean_of_all_stacks": {"electron_barrier_ev": null, "hole_barrier_ev": null, "percent_with_a_gap": 40.0}, "partly_crystallised": false, "strongest_bragg_peak_of_the_cations": 0.229, "mean_atom_of_the_channel_faces": {"bonds_to_insulator_anions": 2.0, "bonds_to_insulator_cations": 0.062, "bonds_along_the_face": 0.0, "share_with_under_four_bonds": 0.0}, "largest_force_left_ev_angstrom": 0.054, "quench_ps": 14.1, "structure_from_learned_potential": {"lattice_angstrom": [[10.88, 0.0, 0.0], [0.0, 10.88, 0.0], [0.0, 0.0, 29.463]], "sites_fractional": [["Si", 0.0196, 0.0264, 0.4665], ["Si", 0.2316, 0.2392, 0.4592], ["Si", 0.9703, 0.4686, 0.4604], ["Si", 0.2427, 0.7707, 0.4618], ["Si", 0.4601, 0.9688, 0.4599], ["Si", 0.7598, 0.2754, 0.4586], ["Si", 0.5085, 0.5148, 0.4664], ["Si", 0.7127, 0.7276, 0.4689], ["Si", 0.1194, 0.3754, 0.4135], ["Si", 0.3723, 0.1259, 0.4153], ["Si", 0.113, 0.8831, 0.415], ["Si", 0.3608, 0.6204, 0.4205], ["Si", 0.62, 0.3847, 0.4144], ["Si", 0.8698, 0.1229, 0.4186], ["Si", 0.6183, 0.8711, 0.4183], ["Si", 0.8671, 0.6276, 0.4209], ["Si", 0.9959, 0.2439, 0.3697], ["Si", 0.247, 0.0002, 0.3689], ["Si", 0.9935, 0.7483, 0.3715], ["Si", 0.2476, 0.4993, 0.3697], ["Si", 0.5006, 0.2503, 0.37], ["Si", 0.7471, 0.9967, 0.3718], ["Si", 0.493, 0.7444, 0.3716], ["Si", 0.7498, 0.5054, 0.3696], ["Si", 0.125, 0.125, 0.3231], ["Si", 0.375, 0.375, 0.3231], ["Si", 0.125, 0.625, 0.3231], ["Si", 0.375, 0.875, 0.3231], ["Si", 0.625, 0.125, 0.3231], ["Si", 0.875, 0.375, 0.3231], ["Si", 0.625, 0.625, 0.3231], ["Si", 0.875, 0.875, 0.3231], ["Si", 0.0, 0.0, 0.2769], ["Si", 0.25, 0.25, 0.2769], ["Si", 0.0, 0.5, 0.2769], ["Si", 0.25, 0.75, 0.2769], ["Si", 0.5, 0.0, 0.2769], ["Si", 0.75, 0.25, 0.2769], ["Si", 0.5, 0.5, 0.2769], ["Si", 0.75, 0.75, 0.2769], ["Si", 0.125, 0.375, 0.2308], ["Si", 0.375, 0.125, 0.2308], ["Si", 0.125, 0.875, 0.2308], ["Si", 0.375, 0.625, 0.2308], ["Si", 0.625, 0.375, 0.2308], ["Si", 0.875, 0.125, 0.2308], ["Si", 0.625, 0.875, 0.2308], ["Si", 0.875, 0.625, 0.2308], ["Si", 0.0, 0.25, 0.1846], ["Si", 0.25, 0.0, 0.1846], ["Si", 0.0, 0.75, 0.1846], ["Si", 0.25, 0.5, 0.1846], ["Si", 0.5, 0.25, 0.1846], ["Si", 0.75, 0.0, 0.1846], ["Si", 0.5, 0.75, 0.1846], ["Si", 0.75, 0.5, 0.1846], ["Si", 0.125, 0.125, 0.1385], ["Si", 0.375, 0.375, 0.1385], ["Si", 0.125, 0.625, 0.1385], ["Si", 0.375, 0.875, 0.1385], ["Si", 0.625, 0.125, 0.1385], ["Si", 0.875, 0.375, 0.1385], ["Si", 0.625, 0.625, 0.1385], ["Si", 0.875, 0.875, 0.1385], ["Si", 0.0069, 0.9969, 0.0922], ["Si", 0.254, 0.244, 0.0934], ["Si", 0.005, 0.4971, 0.0943], ["Si", 0.2582, 0.7438, 0.0899], ["Si", 0.5017, 0.9989, 0.0892], ["Si", 0.7489, 0.2499, 0.0901], ["Si", 0.507, 0.4897, 0.0907], ["Si", 0.7408, 0.7631, 0.0928], ["Si", 0.134, 0.3727, 0.0495], ["Si", 0.3712, 0.1196, 0.0439], ["Si", 0.1373, 0.8761, 0.0446], ["Si", 0.3905, 0.6174, 0.0438], ["Si", 0.6249, 0.3644, 0.0381], ["Si", 0.8875, 0.1301, 0.0478], ["Si", 0.6266, 0.8865, 0.0377], ["Si", 0.8774, 0.6335, 0.0567], ["Si", 0.0351, 0.2325, 0.0011], ["Si", 0.2293, 0.0209, 0.9936], ["Si", 0.985, 0.7666, 0.0071], ["Si", 0.2733, 0.4713, 0.0013], ["Si", 0.4637, 0.2509, 0.9902], ["Si", 0.7905, 0.0008, 0.996], ["Si", 0.5416, 0.7138, 0.9954], ["Si", 0.7513, 0.5264, 0.0078], ["O", 0.3081, 0.1611, 0.7833], ["O", 0.5125, 0.2192, 0.5678], ["O", 0.569, 0.9264, 0.6854], ["O", 0.7352, 0.7827, 0.5206], ["Ti", 0.1564, 0.0478, 0.6592], ["O", 0.4898, 0.0069, 0.5132], ["Hf", 0.9234, 0.7659, 0.6621], ["N", 0.9061, 0.3682, 0.7286], ["N", 0.0767, 0.6469, 0.6823], ["O", 0.3242, 0.5268, 0.8561], ["Hf", 0.495, 0.781, 0.729], ["O", 0.792, 0.13, 0.714], ["O", 0.2885, 0.7637, 0.6033], ["O", 0.4581, 0.4617, 0.5146], ["O", 0.7363, 0.3137, 0.895], ["N", 0.0169, 0.7057, 0.9539], ["O", 0.3615, 0.8599, 0.4705], ["O", 0.5261, 0.0532, 0.8545], ["Ti", 0.8693, 0.2142, 0.9197], ["Hf", 0.1503, 0.3364, 0.6425], ["O", 0.7743, 0.0789, 0.5444], ["O", 0.6509, 0.6661, 0.7358], ["N", 0.1248, 0.1381, 0.4788], ["O", 0.9938, 0.225, 0.5636], ["O", 0.0959, 0.7376, 0.8447], ["Ti", 0.7651, 0.7728, 0.7627], ["O", 0.9161, 0.8495, 0.8006], ["O", 0.989, 0.3063, 0.9528], ["Hf", 0.0128, 0.5107, 0.9359], ["N", 0.858, 0.5881, 0.8909], ["Ti", 0.0076, 0.9372, 0.7536], ["O", 0.6458, 0.432, 0.6991], ["Hf", 0.1491, 0.6278, 0.6191], ["O", 0.112, 0.2946, 0.8079], ["O", 0.7446, 0.7088, 0.8257], ["Ti", 0.3671, 0.0764, 0.8996], ["O", 0.0856, 0.0207, 0.6016], ["O", 0.7691, 0.3212, 0.6409], ["O", 0.0837, 0.9882, 0.8719], ["O", 0.2483, 0.1454, 0.7005], ["N", 0.3161, 0.9743, 0.8404], ["Hf", 0.7481, 0.4954, 0.7508], ["O", 0.7471, 0.0139, 0.8408], ["O", 0.6141, 0.651, 0.6105], ["O", 0.8569, 0.8641, 0.7174], ["O", 0.8304, 0.6112, 0.6642], ["O", 0.5422, 0.1242, 0.7538], ["Ti", 0.4318, 0.6518, 0.6136], ["O", 0.4852, 0.7637, 0.5628], ["Hf", 0.4354, 0.0734, 0.6931], ["Hf", 0.7213, 0.508, 0.6276], ["Hf", 0.9205, 0.274, 0.7935], ["N", 0.9985, 0.9707, 0.5231], ["O", 0.2843, 0.2773, 0.5116], ["Hf", 0.8087, 0.7313, 0.934], ["O", 0.3372, 0.4008, 0.7858], ["N", 0.8681, 0.3644, 0.4847], ["Ti", 0.9169, 0.9821, 0.8488], ["N", 0.1169, 0.1164, 0.9826], ["Hf", 0.3941, 0.3569, 0.5657], ["O", 0.8627, 0.4864, 0.9743], ["O", 0.4643, 0.1676, 0.9432], ["Hf", 0.3967, 0.9183, 0.5808], ["O", 0.5129, 0.2969, 0.8498], ["Ti", 0.5705, 0.3144, 0.6648], ["Hf", 0.9471, 0.4114, 0.5515], ["Ti", 0.182, 0.4508, 0.8263], ["O", 0.9131, 0.8492, 0.8896], ["O", 0.437, 0.6945, 0.6717], ["Hf", 0.2705, 0.7971, 0.8184], ["N", 0.9756, 0.0826, 0.7844], ["Ti", 0.6828, 0.9908, 0.6423], ["O", 0.0286, 0.7648, 0.6002], ["Hf", 0.7087, 0.066, 0.7678], ["Ti", 0.6583, 0.796, 0.5757], ["Ti", 0.4152, 0.6587, 0.894], ["Ti", 0.9116, 0.0763, 0.5748], ["Hf", 0.1635, 0.1027, 0.8249], ["O", 0.582, 0.1446, 0.6566], ["N", 0.7972, 0.0889, 0.9476], ["O", 0.0376, 0.2002, 0.6623], ["O", 0.9325, 0.1689, 0.8635], ["Ti", 0.8727, 0.2386, 0.6789], ["N", 0.7328, 0.2289, 0.8048], ["O", 0.0732, 0.4809, 0.871], ["N", 0.0608, 0.4641, 0.6069], ["N", 0.2594, 0.2478, 0.5994], ["O", 0.6115, 0.6198, 0.4782], ["O", 0.0682, 0.9366, 0.6895], ["Hf", 0.6313, 0.8546, 0.8483], ["O", 0.7749, 0.8404, 0.6236], ["O", 0.1865, 0.5118, 0.9593], ["O", 0.367, 0.7155, 0.7705], ["O", 0.2811, 0.9696, 0.9426], ["O", 0.2528, 0.979, 0.5461], ["O", 0.2572, 0.18, 0.8795], ["O", 0.318, 0.5209, 0.6062], ["O", 0.1539, 0.9119, 0.7809], ["O", 0.1808, 0.3972, 0.7083], ["O", 0.2688, 0.7492, 0.892], ["O", 0.3747, 0.3711, 0.9819], ["Ti", 0.4658, 0.4421, 0.8285], ["O", 0.5355, 0.4163, 0.6181], ["Hf", 0.9435, 0.6424, 0.8264], ["O", 0.6526, 0.2096, 0.49], ["Ti", 0.4238, 0.0418, 0.7962], ["N", 0.5907, 0.9625, 0.5907], ["O", 0.3918, 0.9455, 0.7441], ["O", 0.8027, 0.5026, 0.5701], ["O", 0.4568, 0.7164, 0.949], ["O", 0.3306, 0.9929, 0.6418], ["Ti", 0.0228, 0.5351, 0.7268], ["Hf", 0.7203, 0.4828, 0.8649], ["Hf", 0.1683, 0.1474, 0.5485], ["O", 0.6171, 0.481, 0.801], ["O", 0.0403, 0.5123, 0.5078], ["O", 0.4272, 0.2876, 0.6994], ["O", 0.5459, 0.5373, 0.881], ["O", 0.871, 0.8663, 0.9874], ["N", 0.892, 0.6262, 0.7553], ["N", 0.6764, 0.6421, 0.9794], ["Hf", 0.106, 0.8263, 0.9065], ["O", 0.837, 0.078, 0.6318], ["O", 0.1698, 0.7604, 0.5113], ["Ti", 0.2921, 0.297, 0.7377], ["O", 0.854, 0.4515, 0.8151], ["Ti", 0.6499, 0.1915, 0.856], ["N", 0.6318, 0.8856, 0.7758], ["Ti", 0.6072, 0.1145, 0.5376], ["Ti", 0.1072, 0.8697, 0.5535], ["O", 0.1029, 0.5502, 0.7855], ["O", 0.4676, 0.7676, 0.8504], ["O", 0.673, 0.8316, 0.912]]}, "structure_after_r2scan": {"lattice_angstrom": [[10.88, 0.0, 0.0], [0.0, 10.88, 0.0], [0.0, 0.0, 29.463]], "sites_fractional": [["Si", 0.0217, 0.0276, 0.4659], ["Si", 0.2337, 0.2391, 0.4582], ["Si", 0.9724, 0.4701, 0.4586], ["Si", 0.2463, 0.7703, 0.4595], ["Si", 0.4625, 0.968, 0.4583], ["Si", 0.7642, 0.2733, 0.4577], ["Si", 0.5114, 0.5135, 0.4655], ["Si", 0.7136, 0.7264, 0.4654], ["Si", 0.1219, 0.3764, 0.4132], ["Si", 0.3746, 0.1269, 0.415], ["Si", 0.114, 0.8833, 0.4145], ["Si", 0.3629, 0.6181, 0.4201], ["Si", 0.6215, 0.3826, 0.4147], ["Si", 0.8717, 0.122, 0.4179], ["Si", 0.6196, 0.8714, 0.4167], ["Si", 0.8684, 0.6278, 0.4198], ["Si", 0.9978, 0.2445, 0.3694], ["Si", 0.2483, 0.0012, 0.3687], ["Si", 0.9946, 0.7487, 0.3707], ["Si", 0.2486, 0.4993, 0.3689], ["Si", 0.5017, 0.2508, 0.3694], ["Si", 0.7483, 0.9972, 0.3707], ["Si", 0.4929, 0.7437, 0.371], ["Si", 0.7495, 0.5045, 0.3693], ["Si", 0.125, 0.125, 0.3231], ["Si", 0.375, 0.375, 0.3231], ["Si", 0.125, 0.625, 0.3231], ["Si", 0.375, 0.875, 0.3231], ["Si", 0.625, 0.125, 0.3231], ["Si", 0.875, 0.375, 0.3231], ["Si", 0.625, 0.625, 0.3231], ["Si", 0.875, 0.875, 0.3231], ["Si", 0.0, 0.0, 0.2769], ["Si", 0.25, 0.25, 0.2769], ["Si", 0.0, 0.5, 0.2769], ["Si", 0.25, 0.75, 0.2769], ["Si", 0.5, 0.0, 0.2769], ["Si", 0.75, 0.25, 0.2769], ["Si", 0.5, 0.5, 0.2769], ["Si", 0.75, 0.75, 0.2769], ["Si", 0.125, 0.375, 0.2308], ["Si", 0.375, 0.125, 0.2308], ["Si", 0.125, 0.875, 0.2308], ["Si", 0.375, 0.625, 0.2308], ["Si", 0.625, 0.375, 0.2308], ["Si", 0.875, 0.125, 0.2308], ["Si", 0.625, 0.875, 0.2308], ["Si", 0.875, 0.625, 0.2308], ["Si", 0.0, 0.25, 0.1846], ["Si", 0.25, 0.0, 0.1846], ["Si", 0.0, 0.75, 0.1846], ["Si", 0.25, 0.5, 0.1846], ["Si", 0.5, 0.25, 0.1846], ["Si", 0.75, 0.0, 0.1846], ["Si", 0.5, 0.75, 0.1846], ["Si", 0.75, 0.5, 0.1846], ["Si", 0.125, 0.125, 0.1385], ["Si", 0.375, 0.375, 0.1385], ["Si", 0.125, 0.625, 0.1385], ["Si", 0.375, 0.875, 0.1385], ["Si", 0.625, 0.125, 0.1385], ["Si", 0.875, 0.375, 0.1385], ["Si", 0.625, 0.625, 0.1385], ["Si", 0.875, 0.875, 0.1385], ["Si", 0.0074, 0.9969, 0.0914], ["Si", 0.2519, 0.2473, 0.094], ["Si", 0.0042, 0.4976, 0.0942], ["Si", 0.2561, 0.7453, 0.0902], ["Si", 0.5016, 0.9996, 0.0899], ["Si", 0.7515, 0.2475, 0.0905], ["Si", 0.5039, 0.4928, 0.0914], ["Si", 0.741, 0.7626, 0.0928], ["Si", 0.1294, 0.3716, 0.0486], ["Si", 0.374, 0.126, 0.0461], ["Si", 0.1399, 0.8768, 0.0425], ["Si", 0.3847, 0.6184, 0.0439], ["Si", 0.6272, 0.3688, 0.0413], ["Si", 0.8877, 0.1289, 0.0459], ["Si", 0.6218, 0.883, 0.0376], ["Si", 0.8783, 0.6348, 0.0562], ["Si", 0.0396, 0.227, 0.9995], ["Si", 0.2398, 0.0265, 0.9952], ["Si", 0.9842, 0.7667, 0.0056], ["Si", 0.2688, 0.4726, 0.0018], ["Si", 0.4698, 0.2656, 0.9963], ["Si", 0.7845, 0.9945, 0.997], ["Si", 0.5345, 0.7116, 0.9953], ["Si", 0.7498, 0.5258, 0.0092], ["O", 0.3152, 0.1602, 0.7854], ["O", 0.5154, 0.2119, 0.5674], ["O", 0.5834, 0.9142, 0.6828], ["O", 0.7401, 0.7847, 0.5168], ["Ti", 0.172, 0.0513, 0.6567], ["O", 0.4939, 0.0035, 0.512], ["Hf", 0.9287, 0.7582, 0.6583], ["N", 0.9174, 0.3688, 0.7271], ["N", 0.0802, 0.6402, 0.6795], ["O", 0.32, 0.5234, 0.8558], ["Hf", 0.4975, 0.7704, 0.729], ["O", 0.8433, 0.1304, 0.7297], ["O", 0.2981, 0.7571, 0.6012], ["O", 0.4646, 0.4588, 0.5142], ["O", 0.7285, 0.303, 0.8967], ["N", 0.0087, 0.701, 0.9521], ["O", 0.3644, 0.8592, 0.4698], ["O", 0.5048, 0.0537, 0.8563], ["Ti", 0.8597, 0.2077, 0.9233], ["Hf", 0.1631, 0.3408, 0.6404], ["O", 0.7786, 0.0849, 0.5519], ["O", 0.6562, 0.6573, 0.7346], ["N", 0.1275, 0.1384, 0.4778], ["O", 0.9985, 0.2217, 0.5635], ["O", 0.0663, 0.7366, 0.8415], ["Ti", 0.7709, 0.7677, 0.7607], ["O", 0.8721, 0.9042, 0.7921], ["O", 0.9888, 0.3018, 0.9514], ["Hf", 0.0095, 0.5032, 0.9364], ["N", 0.8459, 0.5761, 0.8912], ["Ti", 0.0066, 0.9409, 0.749], ["O", 0.6526, 0.4286, 0.6982], ["Hf", 0.1566, 0.6259, 0.617], ["O", 0.107, 0.2947, 0.8137], ["O", 0.7609, 0.7028, 0.8231], ["Ti", 0.396, 0.0952, 0.9088], ["O", 0.0929, 0.0203, 0.6004], ["O", 0.7755, 0.3107, 0.6442], ["O", 0.0834, 0.9903, 0.8756], ["O", 0.2639, 0.1398, 0.7004], ["N", 0.2879, 0.9507, 0.8242], ["Hf", 0.7462, 0.491, 0.7512], ["O", 0.7276, 0.0105, 0.8435], ["O", 0.621, 0.6432, 0.607], ["O", 0.8639, 0.8518, 0.7125], ["O", 0.8348, 0.607, 0.6624], ["O", 0.5487, 0.1029, 0.7522], ["Ti", 0.4393, 0.6464, 0.6116], ["O", 0.4908, 0.7565, 0.5592], ["Hf", 0.4495, 0.0621, 0.6914], ["Hf", 0.7251, 0.5015, 0.6272], ["Hf", 0.9207, 0.2546, 0.7887], ["N", 0.9998, 0.9731, 0.523], ["O", 0.2874, 0.2765, 0.5106], ["Hf", 0.8008, 0.7205, 0.9361], ["O", 0.3369, 0.3952, 0.7865], ["N", 0.8739, 0.3627, 0.4828], ["Ti", 0.918, 0.9912, 0.8488], ["N", 0.1238, 0.114, 0.9795], ["Hf", 0.399, 0.3513, 0.5641], ["O", 0.8574, 0.4831, 0.9738], ["O", 0.4893, 0.19, 0.9474], ["Hf", 0.4029, 0.9119, 0.5768], ["O", 0.5176, 0.2968, 0.8503], ["Ti", 0.587, 0.3038, 0.6634], ["Hf", 0.9551, 0.4074, 0.5491], ["Ti", 0.1834, 0.4453, 0.8258], ["O", 0.9015, 0.8548, 0.8871], ["O", 0.4459, 0.6875, 0.6695], ["Hf", 0.246, 0.7738, 0.8106], ["N", 0.0182, 0.078, 0.7908], ["Ti", 0.6909, 0.9785, 0.6397], ["O", 0.0374, 0.7615, 0.5977], ["Hf", 0.7127, 0.0485, 0.7703], ["Ti", 0.6624, 0.789, 0.5716], ["Ti", 0.4084, 0.662, 0.8928], ["Ti", 0.9199, 0.0743, 0.5788], ["Hf", 0.1754, 0.1106, 0.8321], ["O", 0.6024, 0.1332, 0.6568], ["N", 0.7837, 0.0807, 0.9477], ["O", 0.0488, 0.2058, 0.6609], ["O", 0.914, 0.1627, 0.8654], ["Ti", 0.8872, 0.2324, 0.681], ["N", 0.7313, 0.2178, 0.8048], ["O", 0.0659, 0.4905, 0.8692], ["N", 0.0713, 0.4625, 0.6032], ["N", 0.2656, 0.2412, 0.5989], ["O", 0.6141, 0.6189, 0.4773], ["O", 0.0761, 0.9504, 0.6872], ["Hf", 0.6414, 0.8374, 0.8478], ["O", 0.7843, 0.8339, 0.6178], ["O", 0.184, 0.5104, 0.9583], ["O", 0.3725, 0.7013, 0.77], ["O", 0.3201, 0.9865, 0.9481], ["O", 0.2553, 0.9754, 0.5443], ["O", 0.276, 0.1812, 0.8843], ["O", 0.3262, 0.5129, 0.606], ["O", 0.1183, 0.8359, 0.7659], ["O", 0.2011, 0.3889, 0.7068], ["O", 0.2557, 0.747, 0.885], ["O", 0.3741, 0.3764, 0.9828], ["Ti", 0.4637, 0.4388, 0.829], ["O", 0.5459, 0.4048, 0.6173], ["Hf", 0.9414, 0.6061, 0.8283], ["O", 0.6625, 0.2019, 0.4903], ["Ti", 0.4139, 0.0246, 0.795], ["N", 0.594, 0.9531, 0.5884], ["O", 0.3939, 0.9338, 0.7379], ["O", 0.8074, 0.4865, 0.5706], ["O", 0.4495, 0.7148, 0.9483], ["O", 0.3413, 0.9903, 0.6382], ["Ti", 0.0245, 0.5337, 0.7263], ["Hf", 0.7117, 0.4674, 0.8659], ["Hf", 0.1724, 0.1447, 0.5472], ["O", 0.6147, 0.4762, 0.8005], ["O", 0.0415, 0.5153, 0.5059], ["O", 0.4467, 0.2752, 0.6995], ["O", 0.541, 0.5351, 0.8803], ["O", 0.8688, 0.8637, 0.9861], ["N", 0.896, 0.6185, 0.756], ["N", 0.6686, 0.6368, 0.9799], ["Hf", 0.088, 0.8176, 0.902], ["O", 0.8485, 0.0695, 0.6382], ["O", 0.1724, 0.7595, 0.509], ["Ti", 0.309, 0.2888, 0.736], ["O", 0.8491, 0.4336, 0.8149], ["Ti", 0.6494, 0.1797, 0.8567], ["N", 0.6281, 0.8688, 0.7752], ["Ti", 0.6128, 0.1095, 0.5374], ["Ti", 0.1099, 0.8681, 0.5507], ["O", 0.1128, 0.5454, 0.7839], ["O", 0.4731, 0.7659, 0.8518], ["O", 0.6693, 0.8199, 0.9125]]}, "definitions": "The barrier for holes is the channel's valence edge less the insulator's, and that for electrons is the insulator's conduction edge less the channel's. By our own rule, the glass's valence edge passes over one filled level for every 20 anions, which in oxides usually puts it 0.2 to 0.7 eV under the highest, and with nitrogen can put it further. Its conduction edge passes over up to as many empty levels that are spread over fewer than ten atoms.", "notes_on_the_results": {"why_null": "Most of this design's stacks have no gap, so charge can cross their interfaces and pin the line-up. The mean barriers are left null, as are those of each stack with no gap."}, "run_times": ["r²SCAN and HSE06 on the channel's crystal in our DFT code (8 atoms): 26 s on 16 vCPUs (Intel Xeon).", "melt, quench and vibrations of the glass with PET-MAD, 6 runs (107 atoms): 1,925 to 3,617 s each on 4 vCPUs (AMD EPYC).", "r²SCAN relaxation of the glass in our DFT code, 6 runs (107 atoms): 217 to 420 s each on 16 vCPUs (AMD EPYC).", "levels of the glass in our DFT code, once with HSE06 and twice with dielectric-dependent PBE0, 6 runs (107 atoms): 442 to 1,060 s each on 16 vCPUs (AMD EPYC, Intel Xeon).", "melt and quench of the insulator on the channel with PET-MAD, 10 runs (221 atoms): 563 to 1,511 s each on 16 vCPUs (AMD EPYC, Intel Xeon).", "r²SCAN relaxation of the stack in our DFT code, 10 runs (221 atoms): 122 to 383 s each on 16 vCPUs (AMD EPYC, Intel Xeon)."]}